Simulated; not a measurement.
{"formula": "MgP2", "space_group": "P4_32_12", "property": "large polarons", "method": {"name": "r²SCAN, by Fröhlich's model and Feynman's solution of it, from the band masses, the Born charges and the vibrations at Γ", "program": "dft", "known_error": "In our tests on six simple semiconductors and halides, the electrons' coupling lay within 20% of the value that follows from measurements in five (listed by Devreese, arXiv:cond-mat/0004497) and was half of it in CuCl (whose measured phonon we took from memory), and holes, edges of d or f bands and compounds of Pb, Bi or Po weren't tested."}, "notes": ["Masses are in electron masses, at the polar phonons' energy from each band edge, and α is the Fröhlich coupling. The model leaves out short-range forces, which can trap a carrier whatever its α.", "Here k is in the reciprocal vectors of the cell that is given.", "The remaining notes are on the crystal's structure and ground state.", "The gap in r²SCAN is typically 20 to 30% too narrow, by our tests."], "structure": {"cell": {"a": 5.31, "c": 19.639}, "sites": [["Mg", "8b", 0.1256, 0.3535, 0.1991], ["P", "8b", 0.0191, 0.0225, 0.6272], ["P", "8b", 0.196, 0.7199, 0.436]], "relaxed_in": "r²SCAN", "starting_structure": "a guess, made by putting other elements into another crystal's structure, and relaxing or resizing it with learned potentials"}, "values": {"electron_frohlich_coupling": 0.654, "electron_polaron_binding_meV": 25, "electron_polaron_mass_m_e": 1.2, "hole_frohlich_coupling": null, "hole_polaron_binding_meV": null, "hole_polaron_mass_m_e": null, "mean_longitudinal_polar_phonon_meV": 39}, "ground_state": {"method": "r²SCAN", "program": "dft", "energy_above_hull_meV_per_atom": 60, "magnetic_order": "none"}, "notes_on_the_results": {"notes": ["ε∞ is 6.88 and ε₀ is 8.60, and 1/ε∞ − 1/ε₀, as a mean over directions, is 0.0293. The longitudinal polar modes that screen most lie between 36 and 46 meV.", "Electrons, at Γ: the conductivity mass is 1.0, and α uses ⟨√m⟩² = 1.4. Summed over the polar modes, α is 0.65, and with a mean phonon of 39 meV the length √(ħ/2mω) is 8.3 Å. The polaron is bound by 25.5 meV, and its mass is 1.2. With the band's anisotropy, the coupling adds to the polaron's mass, to first order, as α = 0.76 would in a round band. By direction and band, the masses run from about 0.67 to 2.7 or more, so one mass stands for them only roughly.", "Holes, at a point near k = (0.25, 0.25, 0): the conductivity mass is 1.3, and α uses ⟨√m⟩² = 1.2. Summed over the polar modes, α is 0.61, and with a mean phonon of 39 meV the length √(ħ/2mω) is 9.0 Å. The polaron is bound by 23.8 meV, and its mass is 1.5. None of these numbers for the holes counts as a value, since in r²SCAN another valley at a point near k = (0.13, 0, 0), or a flat stretch of the band, lies within 0.05 eV of their edge, and the model leaves that out.", "Each band within 0.12 eV of an edge is calculated out to 0.4 Å⁻¹ from it, and interpolated smoothly between the calculated directions. The conductivity mass is from the carriers' mean squared speed in those bands, by Boltzmann's weights. Their kT is set to two fifths of the phonons' energy, so that a parabolic band's current would be carried at that energy.", "For the coupling and the range of masses, a band is taken as a parabola in each direction, which understates α and the polaron's mass where it flattens further out. Where it doesn't reach the phonons' energy, the parabola is fitted where it comes nearest to that, and is rough. In the coupling, a split-off band counts by its Boltzmann factor at 300 K, or is left out if it's over 0.04 eV away and flat in some direction. A polaron's mass is the conductivity mass times the factor that Feynman's whole solution gives for the ellipsoid that best fits its band."]}, "run_times": {"this_property": ["r²SCAN DFPT Γ-point phonons, permittivity and Born charges with their ground state (24 atoms, 32 k-points, further k-points of its own for the field's response): 2.0 min on 16 vCPUs (AMD EPYC).", "r²SCAN single point with band energies, 2 runs (24 atoms, 18 k-points): 21 s (bands at 49 k-points) and 34 s (bands at 91 k-points) on 16 vCPUs (AMD EPYC).", "r²SCAN single point with band energies, 3 runs (24 atoms, 18 k-points): from 26 s (bands at 11 k-points) to 5.5 min (bands at 169 k-points) on 4 vCPUs, summing to 6.4 min.", "Together these used 72 vCPU-minutes."]}}